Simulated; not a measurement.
{"formula": "ZrSnO4", "space_group": "C2/c", "property": "Seebeck coefficient against doping and temperature", "of": {"carriers": "electrons"}, "method": {"name": "Boltzmann equation at a constant relaxation time, on HSE06's bands with spin–orbit coupling, as our own script fitted them to its levels and r²SCAN's", "program": "The DFT code and BoltzTraP2 26.3.1", "known_error": "In our only tests with gaps over 1 eV in r²SCAN, on three oxides and TiCoSb, whose gaps reach 2.2 eV, it fell short of all 14 measured coefficients, typically by a third."}, "notes": ["BoltzTraP2 interpolated the bands from 358 k-points that symmetry leaves distinct, and misses further points near the edges by about 1 meV.", "Each mass is that of one parabolic band with as many electrons and the same conductivity or Seebeck coefficient.", "While one sign of carrier conducts, the coefficient depends on how the relaxation time changes with energy, and not on its length. The second set of values has scattering in proportion to the density of states, which in doped crystals missed measurements by more, nearly always falling short, and sometimes had the wrong sign.", "Doping only moves the Fermi level in the static crystal's bands, which is crude at 10²¹ per cm³. Phonon drag and polarons are left out, and whether the crystal can be so doped or so heated isn't calculated.", "The remaining notes are on the crystal's structure and ground state.", "The gap in r²SCAN is typically 20 to 30% too narrow, by our tests."], "caution": "Some of these results are doubtful; see the notes after them.", "structure": {"cell": {"a": 6.844, "b": 10.61, "c": 5.061, "beta": 131.5}, "sites": [["Zr", "4e", 0, 0.1366, 0.25], ["Sn", "4e", 0, 0.5978, 0.25], ["O", "8f", 0.1783, 0.2851, 0.6601], ["O", "8f", 0.2432, 0.031, 0.7441]], "relaxed_in": "r²SCAN", "starting_structure": "a calculated one from the Alexandria database"}, "values": {"net_doping_per_cm3": [1e+18, 1e+19, 1e+20, 1e+21], "seebeck_coefficient_microvolt_per_K": {"300 K": [-427, -238, -108, -48], "600 K": [-571, -377, -209, -91], "900 K": [-662, -466, -280, -132]}, "seebeck_coefficient_with_scattering_by_density_of_states_microvolt_per_K": {"300 K": [-360, -170, -21, -36], "600 K": [-463, -267, -92, -37], "900 K": [-540, -342, -157, -49]}, "seebeck_coefficient_by_axis_microvolt_per_K": {"best conducting": {"300 K": [-435, -246, -122, -47], "600 K": [-588, -393, -223, -85], "900 K": [-669, -472, -283, -118]}, "second": {"300 K": [-431, -241, -107, -50], "600 K": [-573, -378, -209, -100], "900 K": [-670, -473, -288, -150]}, "third": {"300 K": [-400, -206, -38, -31], "600 K": [-488, -291, -109, -120], "900 K": [-579, -383, -203, -181]}}, "conductivity_over_relaxation_time_1e18_per_ohm_m_s": {"300 K": [0.047, 0.46, 3.7, 22], "600 K": [0.035, 0.34, 3.0, 21], "900 K": [0.027, 0.27, 2.5, 20]}, "conductivity_over_relaxation_time_by_axis_1e18_per_ohm_m_s": {"best conducting": {"300 K": [0.069, 0.68, 6.0, 43], "600 K": [0.057, 0.56, 5.2, 40], "900 K": [0.047, 0.47, 4.5, 36]}, "second": {"300 K": [0.048, 0.47, 3.9, 22], "600 K": [0.036, 0.36, 3.1, 22], "900 K": [0.029, 0.28, 2.7, 22]}, "third": {"300 K": [0.025, 0.24, 1.3, 0.87], "600 K": [0.012, 0.11, 0.75, 1.5], "900 K": [0.0062, 0.06, 0.48, 2.1]}}, "fermi_level_above_the_conduction_band_bottom_eV": {"300 K": [-0.06, 0.0, 0.11, 0.27], "600 K": [-0.2, -0.08, 0.06, 0.26], "900 K": [-0.38, -0.2, -0.01, 0.23]}, "conductivity_mass_in_electron_masses": {"300 K": [0.59, 0.61, 0.75, 1.3], "600 K": [0.81, 0.82, 0.93, 1.3], "900 K": [1.0, 1.0, 1.1, 1.4]}, "seebeck_mass_in_electron_masses": {"300 K": [0.6, 0.61, 0.85, 1.6], "600 K": [0.91, 0.93, 1.1, 1.6], "900 K": [1.2, 1.2, 1.3, 1.7]}, "highest_power_factor_over_relaxation_time_1e10_W_per_m_K2_s": {"300 K": 7.1, "600 K": 19, "900 K": 34}, "doping_at_that_power_factor_per_cm3": {"300 K": 5e+20, "600 K": 5e+20, "900 K": 1e+21}, "seebeck_coefficient_at_that_power_factor_microvolt_per_K": {"300 K": -77, "600 K": -122, "900 K": -132}, "with_a_coefficient_of_at_least_100_microvolt_per_K": {"highest_power_factor_over_relaxation_time_1e10_W_per_m_K2_s": {"300 K": 4.8}, "doping_at_that_power_factor_per_cm3": {"300 K": 1e+20}, "seebeck_coefficient_at_that_power_factor_microvolt_per_K": {"300 K": -100}}, "gap_of_these_bands_eV": 5.08}, "ground_state": {"method": "r²SCAN", "program": "dft", "energy_above_hull_meV_per_atom": 67, "magnetic_order": "none"}, "notes_on_the_results": {"notes": ["The bands are r²SCAN's, corrected by a fit to HSE06's own levels at 45 k-points. Near the edges the fit misses a point that is left out of it by about 4 meV, on average.", "The bands have a gap of 5.08 eV, against a gap of 4.05 eV in r²SCAN with spin–orbit coupling.", "Within 0.3 eV of their bottom, the conduction bands have minima at Γ (one valley).", "The values without an axis are for grains of all orientations side by side. In so low a symmetry the axes are the conductivity's principal ones, which are found anew at each doping and temperature. It can conduct under 5% as well along the third as it does at best, so the coefficient there is of little use.", "The highest power factor is sought among the dopings of 10¹⁷ to 10²¹ per cm³ that give the coefficient the carriers' own sign, and leave the Fermi level within 0.5 eV of the gap. At 900 K it is still rising at one of those limits. At 300 K its coefficient is under 100 μV/K in size, so the carriers' own conduction of heat would leave a poor thermoelectric.", "The remaining notes are on the crystal's structure and ground state.", "Another structure of this formula, one from Alexandria in space group Cmmm, lies 26 meV per atom below the crystal."]}, "run_times": {"this_property": ["r²SCAN+SOC single point with band energies, 7 runs (12 atoms, 75 k-points): from 4 s (bands at 14 k-points) to 30 s (bands at 125 k-points) on 16 vCPUs, summing to 91 s.", "Gaussian-process model of a hybrid's correction to the bands, 3 runs: 2 to 3 s each on 4 vCPUs (AMD EPYC), summing to 7 s.", "HSE06+SOC single point with band energies, 2 runs (12 atoms, 36 k-points, light settings): 27 s (bands at 13 k-points) and 34 s (bands at 18 k-points) on 16 vCPUs (AMD EPYC).", "BoltzTraP2, band interpolation and Boltzmann transport (12 atoms, 12 bands, 358 irreducible k-points): 9 s on 4 vCPUs (AMD EPYC).", "BoltzTraP2, band interpolation and search for valleys (12 atoms, 12 bands, 358 irreducible k-points): 5 s on 4 vCPUs (AMD EPYC).", "Together these used 42 vCPU-minutes."]}}